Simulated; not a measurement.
{"step": "Ni(CH2CHCH2)2* → Ni(CH2CHCH2)(CH2CHCH)* + H*", "covered_by": "H*, 10 in the cell, or 10.7 a nm²", "face": "NiAl(110)", "about": "Part of a network of reactions for the thermal atomic layer deposition of NiAl on itself. The slab was cut from the crystal at rev-vdW-DF2's lattice (a = 2.881 Å), and is 6.2 Å thick, with its lowest 50% of atoms held and Al and Ni outermost. In rev-vdW-DF2 it had the lowest surface energy of 8 endings of 5 low-index faces that aren't polar, each in its smallest cell, at chemical potentials midway between those of the film's equilibria with its two neighbouring solids. In rev-vdW-DF2's tests of this slab with Cl, CO and an adatom, a finer k-mesh than the energies' moved an energy of adsorption by up to 0.02 eV (1.2%), a wider cell (where the site was the same) by 0.01 eV (1.1%), and more held layers by 0.04 eV (2.9%), where the percentages are of those energies' mean size.", "method": "Plane-wave PAW DFT in our DFT code. rev-vdW-DF2 made the structures and vibrations, from starts that learned potentials proposed, and r²SCAN+rVV10, optB88-vdW and RPBE are single points on those structures. optB88-vdW is close kin to rev-vdW-DF2, so their agreement shows little. RPBE has no dispersion, so it binds large fragments too weakly, to the slab and to each other. A star marks what is adsorbed. Energies are electronic, with no zero-point energy unless they say so. PET-MAD ran with D3 dispersion. The slab is Al32Ni32, with its lowest 32 atoms held, in a cell of 0.94 nm² by 25 Å, with a dipole correction. Its k-mesh is 2×2 shifted for structures and 3×3 for energies, which are extrapolated from a Gaussian smearing of 0.2 eV. Each energy had a search for lower electronic states. rev-vdW-DF2's also tested for a magnet, and the other methods have spin only where it found one. In a bond or a structure the slab's atoms are marked (s) and the layer's (l), and z is from the slab's highest atom under the layer alone. Atoms count as bonded within 1.22 times the sum of their covalent radii plus 0.1 Å, and hollows of different stacking aren't told apart. Wavenumbers are with the slab held still, so by the reduced mass the stretch of a bond to one of its atoms is too low, by up to about half where that atom is much the lighter. The layer is held still too, so the stretch of a heavy atom's bond to one of its light atoms can be several times too low. The layer's copies are spectators, and whatever the equation names is added to them. Every structure has that same count, which stay whole on the slab but are arranged anew, and its energy is taken against the layer alone, as its own search arranged it, which needn't be the lowest way. What is added can squeeze the spectators into the rest of a small cell, which can cost more than on a wide face at this coverage. Only a metal atom that is added, bare or in a complex, may bond to spectators, and not if one of its ligands is their like. Any other bond to one counts as another species, and so as another step. Whether such a layer would form, or last at a process's temperature, isn't tested here. Each reactant and product is at its lowest found, in a cell of its own with the whole layer. But Ni(CH2CHCH2)2* was sought by landing the free molecule, so a lower form may lie behind a barrier. A path may pass through such a form, and the values still count from the given one.", "the_layer_alone_in_rev-vdW-DF2": {"copies_by_their_bonds": {"H to 1 Al and 2 Ni": 6, "H to 1 Al and 1 Ni": 4}}, "search": "The learned potential PET-MAD began 18 scans and 40 guesses with the bonds half made, tried tops in 80 further arrangements of the spectators, and refined the lowest. DFT tried 3 of its lowest paths, and a lower one may exist. Moves between sites, of the spectators too, are taken to be faster than the step.", "known_errors": ["Against 15 barriers of small molecules on Ru, Rh, Ir and NiAl, derived from measurements (three are those of functionals that match molecular beams, one of them RPBE), the mean absolute error was 0.41 eV (46% of the mean size) in rev-vdW-DF2, 0.50 (55%) in r²SCAN+rVV10, 0.35 (39%) in optB88-vdW and 0.16 (18%) in RPBE. On average rev-vdW-DF2 put the 7 from the gas 0.56 eV (77%) too low, the 5 splittings on the surface 0.29 eV (31%) too low and the 3 recombinations 0.28 eV (22%) too high. In rev-vdW-DF2, 29 differences between them of over 0.2 eV (0.87 on average) were 58% off, and 86% had the right sign. So rev-vdW-DF2 missed our pass mark (0.2 eV and 25%, with differences under 50% off and 85% right in sign). RPBE met it. Trends between faces are barely tested. No measured case had a halogen, a precursor or a large ligand, or was on Mo or a silicide.", "In all 26 whole reactions that were checked against tabulated enthalpies (of metal halides, carbonyls and RuO₄), all four methods put the way from the gaseous precursor to the film too far uphill, by a mean 1.6 to 1.9 eV a molecule (47% to 57% of the mean size). Their spread doesn't show this error, and how it's shared among the steps is unknown.", "That check is of clean faces. Among spectators only two values were checked, water's binding among O on Ru and CO's barrier to burning among O on Rh (with 0.44 of a layer, against the measured 0.5), and the mean absolute error was 0.18 eV (20% of the mean size) in rev-vdW-DF2, 0.33 (37%) in r²SCAN+rVV10, 0.18 (21%) in optB88-vdW and 0.27 (30%) in RPBE. These are too few for a pass.", "A lower arrangement may exist. A fragment that is no step's reactant has seldom had such a start.", "Of 161 random states and tops on covered faces, a search twice as long from another seed found one lower by over 0.1 eV for 29 (18%), by 1.12 eV at most, and only a higher one for 25. It found one for 1 of the 2 that had none.", "In 14 random cases with no spin in the narrower cells, VASP's r²SCAN+rVV10 gave the saddles' heights over their two ends within 0.008 eV of this program's on average (1.0% of their mean size), and 0.04 eV at worst."], "outcome": "The top is a saddle that was converged on DFT's forces, with a negative curvature along its mode. DFT relaxations from its two sides gave the structures before and after it. Those could stop at 0.05 eV/Å, so either may be a shelf and no true minimum.", "top_above_the_reactants_eV": {"covered": {"rev-vdW-DF2": 1.36, "r²SCAN+rVV10": 1.36, "optB88-vdW": 1.41, "RPBE": 1.46, "range": "0.10 eV, 7% of their mean size (0.05 eV without RPBE)"}, "clean": {"rev-vdW-DF2": 0.64, "r²SCAN+rVV10": 0.57, "optB88-vdW": 0.77, "RPBE": 0.75}}, "top_above_the_free_molecule_eV": {"covered": {"rev-vdW-DF2": 0.58, "r²SCAN+rVV10": 0.58, "optB88-vdW": 0.49, "RPBE": 2.25, "range": "1.76 eV, 181% of their mean size (0.09 eV without RPBE)", "signs": "agree"}, "clean": {"rev-vdW-DF2": -0.32, "r²SCAN+rVV10": -0.53, "optB88-vdW": -0.22, "RPBE": 1.31}}, "rise_of_the_top_from_the_clean_face_eV": {"rev-vdW-DF2": 0.9, "r²SCAN+rVV10": 1.1, "optB88-vdW": 0.71, "RPBE": 0.95, "range": "0.39 eV, 43% of their mean size (0.39 eV without RPBE)", "signs": "agree"}, "entrance": "PET-MAD pressed the molecule through the layer onto the slab and lifted it off in several ways, and DFT relaxed only the highest point of the lowest one or two, with the height of its centre held and springs that keep its bonds from stretching far, which can raise it. A point whose layer then moved by over 0.8 Å is passed over, so the easiest way in may be lower. It lay 2.9 Å from the slab, and at -0.46 eV against the free molecule in rev-vdW-DF2. So no clear barrier over the gas was seen, but the potential may hide one further in.", "rates": {"about": "By transition-state theory, at kT/h over the highest in free energy of the top and the two sides, with no tunnelling, diffusion or count of equivalent paths. Where two fragments meet, a constant is per site, and is to be multiplied by both coverages. The adsorbate's atoms vibrate harmonically on a rigid slab, with imaginary modes and those under 50 cm⁻¹ raised to that, which understates the entropy of what is loosely bound. They leave out the layer's own vibrations and the entropy of its arrangements. The products apart have no energy here, so no rise to them is counted.", "°C": [200, 300, 400], "forward": {"rev-vdW-DF2_zero_point_change_to_the_top_eV": -0.19, "rev-vdW-DF2_prefactor_over_the_top_at_300_°C_per_s": "4.2e+12", "log10_rate_constant_per_s": {"rev-vdW-DF2": [0.1, 2.3, 3.9], "r²SCAN+rVV10": [0.1, 2.4, 3.9], "optB88-vdW": [-0.4, 1.9, 3.5], "RPBE": [-1.0, 1.5, 3.2], "range": [1.1, 0.9, 0.7], "range_without_RPBE": [0.5, 0.5, 0.4]}}, "from_the_gas": {"about": "Of an ideal gas that is trapped at every collision, and then either leaves or takes this step, on 15 sites a nm². It assumes a free way to where the path begins, which may be a ready hole in the layer, so the real chance may be orders of magnitude lower.", "collisions_per_site_and_s_at_10_Pa": [6800.0, 6200.0, 5700.0], "log10_chance_per_collision_if_the_way_in_is_free": {"rev-vdW-DF2": [-10.0, -9.1, -8.4], "r²SCAN+rVV10": [-10.0, -9.1, -8.4], "optB88-vdW": [-9.1, -8.3, -7.7], "RPBE": [-27.9, -23.8, -20.9], "range": [18.8, 15.5, 13.2], "range_without_RPBE": [0.9, 0.8, 0.7]}}}, "in_rev-vdW-DF2": {"apart": {"Ni(CH2CHCH2)2*": "Ni to 2 Al and 2 Ni; C to 1 Al (×2)", "H*": "H to 2 Al and 1 Ni"}, "along_the_path": {"before": {"eV_against_the_top_on_the_structures_mesh": -1.14, "parting_C10–H12_Å": 1.11, "bonded": "Ni to 2 Al and 2 Ni; C to 1 Al (×2)"}, "top": {"eV_against_the_top_on_the_structures_mesh": 0.0, "parting_C10–H12_Å": 1.84, "bonded": "Ni to 2 Al and 2 Ni; C to 1 Al (×2); H to 1 Al and 1 Ni"}, "after": {"eV_against_the_top_on_the_structures_mesh": -0.15, "parting_C10–H12_Å": 2.63, "bonded": "Ni to 2 Al and 2 Ni; C to 1 Al (×2); H to 1 Al and 1 Ni"}}, "at_the_top": {"bonds_to_the_slab_Å": {"Ni1–Al(s)": [2.47, 2.6], "Ni1–Ni(s)": [2.54, 2.6], "C7–Al(s)": [2.06], "C10–Al(s)": [2.04], "H12–Ni(s)": [1.64], "H12–Al(s)": [1.88]}, "own_bonds_Å": {"Ni1–C2": 2.1, "Ni1–C5": 2.3, "C2–C5": 1.4, "C5–C7": 1.47, "Ni1–C10": 2.1, "Ni1–C13": 2.07, "C10–C13": 1.41, "Ni1–C15": 2.17, "C13–C15": 1.4}, "bader_charge_e": -1.62, "bader_charges_e": {"Ni1": 0.01, "C2": -0.15, "C5": -0.07, "C7": -0.53, "C10": -0.65, "C13": -0.07, "C15": -0.13}, "work_function_eV": {"the_layer_alone": 4.58, "with_it": 4.12}, "wavenumbers_cm-1": "319i 92 98 104 112 138 171 190 222 236 272 296 348 405 426 457 508 523 620 634 696 711 800 826 840 888 930 941 953 988 1014 1040 1064 1164 1203 1218 1231 1367 1386 1401 1467 1486 2936 2984 2998 3006 3015 3032 3038 3111 3123", "to_the_nearest_spectators_Å": ["H12–H(l) 1.89", "H16–H(l) 2.12", "H12–H(l) 2.34"], "structure_Å": "Ni1 0.00 0.00 1.76; C2 1.15 -1.19 3.05; H3 2.07 -1.67 2.68; H4 1.33 -0.44 3.83; C5 -0.03 -1.92 3.02; H6 -0.89 -1.56 3.59; C7 -0.11 -3.28 2.45; H8 0.74 -3.90 2.78; H9 -1.05 -3.78 2.71; C10 -1.79 1.04 2.11; H11 -2.77 0.63 2.39; H12 -2.09 2.62 1.20; C13 -0.88 1.25 3.16; H14 -1.11 0.84 4.16; C15 0.40 1.79 2.93; H16 0.54 2.56 2.17; H17 1.16 1.78 3.71; Al(s) 1.50 -0.95 0.04; Al(s) -1.60 1.19 0.09; Ni(s) -1.01 -1.24 -0.21; Ni(s) 0.89 1.46 -0.20; Al(s) -0.01 -3.40 0.39; Ni(s) -2.37 3.69 0.00; H(l) -3.44 3.93 1.09; H(l) 2.13 2.22 0.81; H(l) -1.27 4.76 0.77"}}, "notes": ["In RPBE the reactant lies above the free molecule at this structure, so barriers and rates from that state mean little there."], "run_times": ["a search for a fragment's layers with the learned potential PET-MAD (86 atoms): 990 s on 16 vCPUs (AMD EPYC).", "anneals by molecular dynamics, and relaxations with a learned potential, and not DFT (74 atoms): 138 s on one shared H100.", "relaxations with a learned potential, and not DFT (74 atoms): 2 s on one shared H100.", "rev-vdW-DF2 relaxation of a slab in our DFT code, 5 runs (74 atoms): 25 to 49 s each on 16 vCPUs (AMD EPYC, Intel Xeon).", "rev-vdW-DF2 single point on a slab in our DFT code, with a search for lower electronic states, 4 runs (74 to 91 atoms): 16 to 230 s each on 16 vCPUs (AMD EPYC, Intel Xeon).", "a search for a fragment's poses with the learned potential PET-MAD (81 atoms): 449 s on 16 vCPUs (AMD EPYC).", "a search for a step's saddles with the learned potential PET-MAD, 2 runs (81 to 91 atoms): 453 to 777 s each on 16 vCPUs (AMD EPYC).", "a search for a fragment's poses among spectators with the learned potential PET-MAD (91 atoms): 1,450 s on 16 vCPUs (Intel Xeon).", "rev-vdW-DF2 search for a saddle and its ends in our DFT code, with the learned potential PET-MAD choosing the steps (91 atoms): 764 s on 16 vCPUs (AMD EPYC).", "r²SCAN+rVV10 single point on a slab in our DFT code, with a search for lower electronic states, 2 runs (74 to 91 atoms): 84 to 102 s each on 16 vCPUs (AMD EPYC).", "optB88-vdW single point on a slab in our DFT code, with a search for lower electronic states, 2 runs (74 to 91 atoms): 76 to 90 s each on 16 vCPUs (Intel Xeon).", "RPBE single point on a slab in our DFT code, with a search for lower electronic states, 2 runs (74 to 91 atoms): 31 s each on 16 vCPUs (AMD EPYC, Intel Xeon).", "rev-vdW-DF2 force constants of an adsorbate by finite differences in our DFT code, 3 runs (91 atoms): 315 to 651 s each on 16 vCPUs (AMD EPYC, Intel Xeon)."]}